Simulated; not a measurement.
{"formula": "AgMgPdF6", "space_group": "C2/c", "property": "Bader charges", "method": {"name": "r²SCAN, with Bader's analysis of the density", "program": "our DFT code", "known_error": "In our tests on over 100 crystals, our DFT code's and VASP's mean charges of an element differed by 0.01 e in the median, and by about 0.3 e at most, in perchlorates, where our DFT code's match a calculation with all the electrons."}, "notes": ["Sites are numbered by element in the order of the structure's list, and are given only where an element's atoms differ by 0.05 e or more.", "A Bader charge is not an oxidation state: in a salt it's usually smaller, and in an alloy it also counts how the atoms share the space.", "Our own script averages the atoms' charges, and gives any maximum of the density on a bond between two like atoms of a non-metal or metalloid to those atoms.", "The remaining notes are on the crystal's structure and ground state.", "r²SCAN can choose the wrong magnetic order, or give one to a crystal that really has none."], "caution": "The crystal's structure or ground state is in some doubt; see the notes after the results.", "values": {"mean_charges_e": {"Ag": 0.93, "Mg": 1.79, "Pd": 1.55, "F": -0.71}, "charges_of_unlike_sites_e": {"F1": -0.69, "F2": -0.75, "F3": -0.69}, "mean_basin_volumes_Å3": {"Ag": 19.2, "Mg": 4.5, "Pd": 12.9, "F": 14.6}}, "structure": {"cell": {"a": 5.425, "b": 9.109, "c": 10.11, "beta": 90.41}, "sites": [["Ag", "4a", 0, 0, 0], ["Mg", "4e", 0, 0.3249, 0.25], ["Pd", "4e", 0, 0.661, 0.25], ["F", "8f", 0.1401, 0.4961, 0.1468], ["F", "8f", 0.1574, 0.18, 0.1367], ["F", "8f", 0.1766, 0.1846, 0.6481]], "relaxed_in": "r²SCAN", "starting_structure": "a calculated one from the Alexandria database"}, "ground_state": {"method": "r²SCAN", "program": "our DFT code", "energy_above_hull_meV_per_atom": 66, "magnetic_order": "antiferromagnetic", "kind_of_order_is_decided_in_this_method": false}, "notes_on_the_results": {"notes": ["The remaining notes are on the crystal's structure and ground state.", "The crystal's relaxation began in space group P-31c with 18 atoms in the primitive cell, and didn't keep that symmetry.", "The magnetic order is undecided, since the states that were compared may fill their orbitals differently.", "Against the structure on which the magnetic orders were first compared, the lowest one's relaxation strains the crystal by up to 2.9% and shifts atoms by up to 0.13 Å.", "Without a U, the gap in r²SCAN of a compound with moments on an open d shell can be several times too narrow."]}, "run_times": {"this_property": ["Our DFT code, r²SCAN single point with Bader charges (36 atoms, 250 k-points, spin-polarised): 2.9 min on 16 vCPUs (AMD EPYC)."]}}